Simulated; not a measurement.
{"formula": "ZrF4", "space_group": "I4_1/amd", "property": "orbital make-up of the electronic states", "method": {"name": "r²SCAN, with Löwdin's projections of the states", "program": "our DFT code", "known_error": "In our tests on 61 crystals, our DFT code and VASP agreed within 0.05 eV on a centre and 1 point on a share nine times in ten, but another choice of orbitals often changes a share by 10 to 60% of itself, and typically moves a centre by 0.1 eV, or by 0.3 for an early metal's d and 0.7 for a metal's p."}, "notes": ["Our DFT code projects the states on free atoms' orbitals, made orthogonal by Löwdin's method, and our own script averages over energy, so counts and shares are approximate.", "A shell's centre is the mean energy of the middle 80% of its filled states, over all its element's atoms, and its marks are the means around their 10% and 90% points. Its count includes its share of the bonds, so a formally empty shell has one too.", "What a shell has below the lowest energy that is counted, as in the 2s bands of N, O and F, is left out, so its count can be short.", "Energies are from the valence-band top, and states are counted down to −12 eV. A shell may have gaps between its marks, so its centre is a mean and needn't be a level. Weight in a distant band can pull a mark far out, and the centre too.", "The shares of the highest filled and the lowest empty state are means over any states that are degenerate with them. Those within 0.3 eV can differ, since a flatter band nearby can outweigh that state.", "The rest of the states lies in shells that aren't named, such as most elements' outer s, or in no orbital, as between the atoms. Most metals' empty p shells aren't projected on, so their neighbours' counts and shares take in part of that weight.", "The remaining notes are on the crystal's structure and ground state.", "The gap of a halide in r²SCAN is typically 25 to 35% too narrow, by our tests."], "values": {"filled_shells": {"Zr 4d": {"electrons_per_atom": 1.4, "centre_eV": -3.11, "lower_mark_eV": -3.9, "upper_mark_eV": -1.6}, "F 2p": {"electrons_per_atom": 5.5, "centre_eV": -1.86, "lower_mark_eV": -3.5, "upper_mark_eV": -0.5}}, "shares_within_0.3_eV_of_the_valence_band_top_percent": {"F 2p": 98, "Zr 4d": 1, "the rest": 1}, "shares_within_0.3_eV_of_the_conduction_band_bottom_percent": {"Zr 4d": 89, "F 2p": 9, "the rest": 2}, "shares_of_the_highest_filled_state_percent": {"F 2p": 99, "the rest": 1}, "shares_of_the_lowest_empty_state_percent": {"Zr 4d": 95, "F 2p": 4}}, "structure": {"origin_choice": 2, "cell": {"a": 6.532, "c": 5.676}, "sites": [["Zr", "4a", 0, 0.75, 0.125], ["F", "16h", 0, 0.0603, 0.1921]], "relaxed_in": "r²SCAN", "starting_structure": "a calculated one from the Alexandria database"}, "ground_state": {"method": "r²SCAN", "program": "our DFT code", "energy_above_hull_meV_per_atom": 49, "magnetic_order": "none"}, "notes_on_the_results": {"notes": ["The remaining notes are on the crystal's structure and ground state.", "The crystal lies 49 meV per atom above another structure of this formula, a measured one (COD 2019609) in space group P2_1/c."]}, "run_times": {"this_property": ["Our DFT code, r²SCAN single point with density of states (10 atoms, 6×6×6 k-mesh, 13×13×13 k-mesh for the density of states): 13 s on 16 vCPUs (Intel Xeon)."]}}